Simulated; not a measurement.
{"formula": "Ag4ZnAl3", "space_group": "I4/mmm", "property": "Bader charges", "method": {"name": "r²SCAN, with Bader's analysis of the density", "program": "our DFT code", "known_error": "In our tests on over 100 crystals, our DFT code's and VASP's mean charges of an element differed by 0.01 e in the median, and by about 0.3 e at most, in perchlorates, where our DFT code's match a calculation with all the electrons."}, "notes": ["Sites are numbered by element in the order of the structure's list, and are given only where an element's atoms differ by 0.05 e or more.", "A Bader charge is not an oxidation state: in a salt it's usually smaller, and in an alloy it also counts how the atoms share the space.", "Our own script averages the atoms' charges, and gives any maximum of the density on a bond between two like atoms of a non-metal or metalloid to those atoms.", "Electrons between the atoms, as in an electride, count as an atom's unless the density has a maximum there."], "structure": {"cell": {"a": 4.05, "c": 15.737}, "sites": [["Ag", "8g", 0, 0.5, 0.1248], ["Zn", "2a", 0, 0, 0], ["Al", "2b", 0, 0, 0.5], ["Al", "4e", 0, 0, 0.2497]], "relaxed_in": "r²SCAN", "starting_structure": "a calculated one from the Alexandria database"}, "values": {"mean_charges_e": {"Ag": -0.64, "Zn": 0.08, "Al": 0.82}, "charges_of_unlike_sites_e": {"Al1": 0.94, "Al2": 0.76}, "mean_basin_volumes_Å3": {"Ag": 19.3, "Zn": 14.4, "Al": 12.4}}, "ground_state": {"method": "r²SCAN", "program": "our DFT code", "energy_above_hull_meV_per_atom": 57, "magnetic_order": "none"}, "notes_on_the_results": {"notes": ["The remaining notes are on the crystal's structure and ground state.", "The crystal's relaxation began in space group C2/m with 8 atoms in the primitive cell, and ended within 0.03 Å of the higher symmetry of space group I4/mmm."]}, "run_times": {"this_property": ["Our DFT code, r²SCAN single point with Bader charges (8 atoms, 810 k-points): 14 s on 16 vCPUs (AMD EPYC)."]}}